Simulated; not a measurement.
{"material": "amorphous Sc₀.₉Y₀.₁O₁.₅ on 4H-SiC", "family": "amorphous insulators on GaN and silicon carbide", "design": {"channel": "4H-SiC", "host": "Sc", "guest": "Y", "share": 0.1, "nitrogen": 0}, "what": "one cell of amorphous Sc₀.₉Y₀.₁O₁.₅", "formula": "Sc38Y4O63", "method": "Quenched from the melt with the learned potential PET-MAD, which also gave the vibrations, and relaxed with its cell in r²SCAN (our DFT code). The gap with vibrations is from one snapshot, so its difference from the gap at rest is noisy. A gap is at Γ. It passes over one filled level for every 20 anions, and up to as many empty ones that are spread over fewer than ten atoms. Our DFT code is version 0.2.0, and VASP is version 6.6.1, in our patched build r10. PET-MAD gives forces in two ways, as the gradient of its energy and by a quicker direct prediction, which needn't agree with it. This cell was quenched with the gradient, and the glasses in the method's own check against measurements with the direct forces. The optical permittivity is from r²SCAN in VASP.", "check_against_measurements": {"summary": "Barriers for holes were compared with 18 photoemission values from three groups, mostly of simple oxides on GaN. A change of insulator within one group's values was 0.63 eV off, against 1.03 eV for predicting no change, but among the metal oxides alone it was hardly better than predicting no change. Barriers for electrons failed the same check (1.6 eV off, no better than no change), and oxynitrides, the interface's own dipole and the other properties are unchecked.", "properties": {"barrier for holes": {"bar": "missed, with an error in a change of 0.63 eV, where 0.5 was allowed and predicting no change gives 1.03", "least_change_taken_as_resolved": "0.65 eV"}}, "failed": {"barrier for electrons": "an error in a change of 1.63 eV, against a bar of 0.50 and 1.60 for predicting no change"}}, "known_limit": "Against 12 measured cases on GaN and SiC, ten of this method's conduction edges were within about 0.8 eV, as often high as low. MgO's was about 3 eV too low, and that of an oxide of Al and Ti 1.5 eV too high. So a change in the barrier for electrons between insulators was no better than predicting none.", "caveats": ["By our own rule, a cell is partly crystallised if its cations' strongest Bragg peak is over half a perfect crystal's. Glassy ones have 0.15 to 0.4 of it, and some lie between.", "The hybrid's gaps of these glasses can miss those of real films by about 2 eV either way. Silica's is 9.9 eV against a measured 8.9 (Afanas'ev and Stesmans, 2000), and MgO's barriers on GaN are 2.3 eV for holes and 0.1 for electrons, against a measured 1.2 and 2.8 (Supardan and colleagues, 2019)."], "quench_ps": 14.1, "partly_crystallised": false, "density_g_cm3": 3.953, "optical_permittivity_zz": 4.274, "gap_ev": {"r2scan": 4.058, "hse06": 5.255, "dielectric_dependent_pbe0": 5.86, "dielectric_dependent_pbe0_with_vibrations": 5.683}, "cations": {"Sc": {"anions_around": 6.026, "median_bond_angstrom": 2.117}, "Y": {"anions_around": 6.5, "median_bond_angstrom": 2.291}}, "largest_force_left_ev_angstrom": 0.054, "structure_from_learned_potential": {"lattice_angstrom": [[10.907, 0.0, 0.0], [0.0, 10.907, 0.0], [0.0, 0.0, 10.907]], "sites_fractional": [["O", 0.1983, 0.0191, 0.4969], ["O", 0.6217, 0.7399, 0.8385], ["O", 0.1395, 0.1301, 0.2637], ["O", 0.1962, 0.9936, 0.9937], ["O", 0.7923, 0.2003, 0.0985], ["O", 0.267, 0.2647, 0.4714], ["Sc", 0.9889, 0.8108, 0.1149], ["Sc", 0.3963, 0.3727, 0.1115], ["Sc", 0.509, 0.8984, 0.273], ["O", 0.9422, 0.6561, 0.5033], ["Sc", 0.3877, 0.3831, 0.6196], ["O", 0.8668, 0.7547, 0.2567], ["O", 0.0869, 0.8563, 0.2678], ["Sc", 0.204, 0.5801, 0.1062], ["Sc", 0.2522, 0.1304, 0.1005], ["O", 0.025, 0.5876, 0.1765], ["Sc", 0.4682, 0.2419, 0.8661], ["Y", 0.9336, 0.5529, 0.8709], ["O", 0.451, 0.4697, 0.4553], ["O", 0.1507, 0.7345, 0.0147], ["Sc", 0.9697, 0.1397, 0.1594], ["Sc", 0.8139, 0.5514, 0.5974], ["Sc", 0.0385, 0.0001, 0.3953], ["O", 0.7588, 0.4876, 0.279], ["O", 0.0965, 0.3436, 0.7041], ["O", 0.305, 0.6501, 0.245], ["Sc", 0.9259, 0.2847, 0.6737], ["O", 0.2089, 0.4023, 0.1703], ["O", 0.0887, 0.6238, 0.7401], ["O", 0.4256, 0.7343, 0.5123], ["Sc", 0.278, 0.8514, 0.0888], ["O", 0.3229, 0.2602, 0.7394], ["O", 0.6341, 0.583, 0.0538], ["O", 0.8864, 0.0822, 0.3152], ["Sc", 0.1773, 0.1753, 0.6139], ["O", 0.3151, 0.2648, 0.9854], ["Sc", 0.3043, 0.0943, 0.3601], ["O", 0.1595, 0.1029, 0.7846], ["O", 0.9506, 0.9822, 0.0577], ["Sc", 0.5288, 0.5635, 0.8844], ["O", 0.3817, 0.546, 0.0165], ["O", 0.6729, 0.6674, 0.5419], ["O", 0.1037, 0.4617, 0.9489], ["Sc", 0.0285, 0.0331, 0.8934], ["Sc", 0.6544, 0.3134, 0.6605], ["Sc", 0.3043, 0.868, 0.5478], ["Sc", 0.5653, 0.0357, 0.5522], ["O", 0.701, 0.9211, 0.6215], ["O", 0.7752, 0.1924, 0.5801], ["O", 0.518, 0.2276, 0.5456], ["Sc", 0.4896, 0.6311, 0.1645], ["O", 0.9507, 0.9092, 0.7682], ["Sc", 0.0118, 0.4047, 0.1033], ["Sc", 0.3111, 0.6065, 0.4428], ["O", 0.6941, 0.426, 0.5114], ["O", 0.6002, 0.991, 0.143], ["O", 0.1428, 0.5089, 0.4032], ["O", 0.5529, 0.3278, 0.0139], ["O", 0.2064, 0.8437, 0.7135], ["O", 0.0699, 0.216, 0.0175], ["O", 0.9395, 0.4117, 0.5335], ["O", 0.9832, 0.3158, 0.2627], ["Sc", 0.54, 0.7592, 0.6629], ["Sc", 0.0483, 0.68, 0.3514], ["O", 0.5213, 0.4149, 0.7565], ["O", 0.8722, 0.7156, 0.9886], ["O", 0.8994, 0.1486, 0.8088], ["O", 0.4442, 0.9337, 0.6718], ["Sc", 0.7128, 0.085, 0.2417], ["O", 0.3522, 0.8314, 0.9135], ["Sc", 0.6848, 0.3758, 0.1333], ["Sc", 0.8005, 0.6157, 0.1465], ["O", 0.3773, 0.2341, 0.2469], ["Sc", 0.0253, 0.7756, 0.6429], ["O", 0.4571, 0.8019, 0.118], ["O", 0.6334, 0.1922, 0.7979], ["O", 0.4287, 0.9823, 0.4319], ["Y", 0.8297, 0.3104, 0.3999], ["Sc", 0.3065, 0.9819, 0.8201], ["O", 0.8472, 0.4552, 0.0405], ["O", 0.8152, 0.4231, 0.7456], ["Sc", 0.0977, 0.505, 0.5903], ["O", 0.7263, 0.9669, 0.9078], ["Sc", 0.1723, 0.2982, 0.8711], ["O", 0.9362, 0.9038, 0.515], ["O", 0.8594, 0.6794, 0.7284], ["O", 0.0042, 0.1471, 0.5587], ["O", 0.441, 0.0646, 0.912], ["O", 0.6562, 0.2504, 0.2977], ["Sc", 0.158, 0.3389, 0.3316], ["Sc", 0.2536, 0.6993, 0.8196], ["Sc", 0.7975, 0.8108, 0.8421], ["Sc", 0.8609, 0.0269, 0.639], ["O", 0.3362, 0.9908, 0.2038], ["Sc", 0.4948, 0.3077, 0.3711], ["Y", 0.7684, 0.8116, 0.4326], ["O", 0.2746, 0.5183, 0.609], ["O", 0.4202, 0.6492, 0.7634], ["O", 0.6547, 0.9727, 0.3829], ["Y", 0.5454, 0.9032, 0.9658], ["Sc", 0.7528, 0.1411, 0.9214], ["O", 0.5991, 0.7141, 0.2992], ["Sc", 0.613, 0.5531, 0.3999], ["O", 0.5193, 0.4495, 0.2351], ["O", 0.1718, 0.7391, 0.4898]]}, "structure_after_r2scan": {"lattice_angstrom": [[11.112, 0.082, -0.017], [0.082, 10.862, -0.324], [-0.017, -0.324, 10.701]], "sites_fractional": [["O", 0.2014, 0.0219, 0.4956], ["O", 0.6262, 0.7455, 0.839], ["O", 0.1431, 0.1346, 0.2638], ["O", 0.1949, 0.991, 0.991], ["O", 0.7982, 0.1999, 0.0962], ["O", 0.2581, 0.2709, 0.4796], ["Sc", 0.9933, 0.8079, 0.1196], ["Sc", 0.4017, 0.3678, 0.1112], ["Sc", 0.5115, 0.9021, 0.2731], ["O", 0.9492, 0.6505, 0.5116], ["Sc", 0.3827, 0.3855, 0.6194], ["O", 0.8704, 0.7557, 0.2629], ["O", 0.0847, 0.8584, 0.277], ["Sc", 0.2086, 0.5741, 0.0994], ["Sc", 0.2551, 0.131, 0.1006], ["O", 0.0369, 0.5892, 0.1813], ["Sc", 0.4638, 0.2324, 0.8567], ["Y", 0.9341, 0.5558, 0.8761], ["O", 0.4476, 0.4692, 0.4586], ["O", 0.1493, 0.7323, 0.0246], ["Sc", 0.9735, 0.1429, 0.1618], ["Sc", 0.8133, 0.5541, 0.5986], ["Sc", 0.0363, 0.0042, 0.4027], ["O", 0.7581, 0.4918, 0.2814], ["O", 0.0901, 0.3454, 0.7105], ["O", 0.3156, 0.6364, 0.2463], ["Sc", 0.9214, 0.286, 0.6783], ["O", 0.2149, 0.3986, 0.1672], ["O", 0.0851, 0.6279, 0.7443], ["O", 0.4291, 0.7331, 0.5012], ["Sc", 0.2783, 0.8498, 0.0811], ["O", 0.3179, 0.2625, 0.7361], ["O", 0.632, 0.5757, 0.0473], ["O", 0.8888, 0.0915, 0.3174], ["Sc", 0.1732, 0.1785, 0.6174], ["O", 0.3176, 0.2604, 0.9836], ["Sc", 0.3063, 0.0982, 0.3642], ["O", 0.1574, 0.1055, 0.7878], ["O", 0.958, 0.979, 0.0591], ["Sc", 0.5324, 0.5657, 0.8789], ["O", 0.3879, 0.5346, 0.0104], ["O", 0.6764, 0.6714, 0.5416], ["O", 0.1034, 0.4633, 0.9539], ["Sc", 0.0244, 0.043, 0.8964], ["Sc", 0.6528, 0.3173, 0.657], ["Sc", 0.308, 0.8707, 0.5398], ["Sc", 0.5634, 0.0424, 0.5669], ["O", 0.6998, 0.9264, 0.621], ["O", 0.778, 0.1974, 0.5761], ["O", 0.5146, 0.2324, 0.5393], ["Sc", 0.4883, 0.6286, 0.1623], ["O", 0.9454, 0.913, 0.7716], ["Sc", 0.0103, 0.4107, 0.1089], ["Sc", 0.3089, 0.6034, 0.44], ["O", 0.6883, 0.426, 0.5083], ["O", 0.597, 0.9892, 0.1437], ["O", 0.1452, 0.5071, 0.4078], ["O", 0.5662, 0.2987, 0.0096], ["O", 0.2074, 0.84, 0.706], ["O", 0.0701, 0.2159, 0.0169], ["O", 0.9362, 0.4108, 0.5399], ["O", 0.9873, 0.3208, 0.265], ["Sc", 0.5429, 0.7621, 0.6591], ["Sc", 0.0469, 0.6821, 0.356], ["O", 0.5175, 0.4074, 0.7619], ["O", 0.8663, 0.7173, 0.9973], ["O", 0.8866, 0.1535, 0.8118], ["O", 0.4429, 0.9323, 0.6729], ["Sc", 0.7188, 0.0802, 0.2368], ["O", 0.3493, 0.8201, 0.9056], ["Sc", 0.6909, 0.3724, 0.1317], ["Sc", 0.7848, 0.6237, 0.1517], ["O", 0.3768, 0.238, 0.2509], ["Sc", 0.0237, 0.7781, 0.6474], ["O", 0.4562, 0.7973, 0.1152], ["O", 0.6178, 0.1703, 0.7662], ["O", 0.4303, 0.9858, 0.4346], ["Y", 0.8319, 0.308, 0.398], ["Sc", 0.2975, 0.9739, 0.8221], ["O", 0.8489, 0.4592, 0.0442], ["O", 0.8045, 0.4268, 0.7477], ["Sc", 0.0947, 0.5011, 0.5917], ["O", 0.7189, 0.9763, 0.9149], ["Sc", 0.1734, 0.2977, 0.8757], ["O", 0.9352, 0.9021, 0.5146], ["O", 0.8599, 0.6801, 0.7358], ["O", 0.002, 0.1417, 0.5645], ["O", 0.433, 0.0605, 0.9118], ["O", 0.662, 0.2494, 0.292], ["Sc", 0.1643, 0.3357, 0.327], ["Sc", 0.2621, 0.6845, 0.786], ["Sc", 0.7983, 0.8168, 0.8533], ["Sc", 0.856, 0.0294, 0.6421], ["O", 0.3384, 0.9932, 0.2017], ["Sc", 0.5058, 0.3079, 0.3688], ["Y", 0.764, 0.8156, 0.4324], ["O", 0.2704, 0.5293, 0.6258], ["O", 0.4371, 0.6463, 0.7479], ["O", 0.6565, 0.9782, 0.382], ["Y", 0.5395, 0.903, 0.9626], ["Sc", 0.7325, 0.1512, 0.9165], ["O", 0.6121, 0.7128, 0.2907], ["Sc", 0.6094, 0.5552, 0.4003], ["O", 0.5266, 0.4481, 0.2333], ["O", 0.177, 0.7413, 0.4843]]}, "run_times": ["r²SCAN and HSE06 on the channel's crystal in our DFT code (8 atoms): 8 s on 16 vCPUs (Intel Xeon).", "melt and quench of the insulator on the channel with PET-MAD, 10 runs (280 atoms): 1,102 to 3,342 s each on 16 vCPUs (AMD EPYC).", "r²SCAN relaxation of the stack in our DFT code, 10 runs (376 atoms): 159 to 550 s each on 16 vCPUs (AMD EPYC, Intel Xeon).", "melt, quench and vibrations of the glass with PET-MAD, on its energy's gradient, 6 runs (105 atoms): 3,135 to 3,228 s each on 4 vCPUs (AMD EPYC).", "r²SCAN relaxation of the glass in our DFT code, 6 runs (105 atoms): 88 to 279 s each on 16 vCPUs (AMD EPYC, Intel Xeon).", "levels of the glass in our DFT code, once with HSE06 and twice with dielectric-dependent PBE0, 6 runs (105 atoms): 255 to 567 s each on 16 vCPUs (AMD EPYC, Intel Xeon)."]}